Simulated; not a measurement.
{"formula": "CuScSe2", "space_group": "C2/m", "property": "refractive index and optical absorption", "method": {"name": "r²SCAN by independent particles, moved to HSE06's gap, without excitons, local fields, phonons or spin–orbit coupling", "program": "dft", "known_error": "In our tests on 54 crystals with direct gaps over 1.2 eV, it missed the refractive index measured below the gap by 3% on average, while Abbe numbers were about a quarter too high, and absorption near the edge was often only half the measured."}, "notes": ["The onsets share the error of HSE06's gap. In our tests on 80 compounds of Cu or Ag, HSE06 missed the measured gap by 0.35 eV on average, and was usually too narrow.", "The remaining notes are on the crystal's structure and ground state.", "r²SCAN puts Cu's and Ag's filled d levels too high, so such a compound's gap is typically 0.6 to 1.1 eV too narrow, and can close."], "caution": "Some of these results are doubtful; see the notes after them.", "values": {"refractive_index_at_long_wavelengths": 3.04, "electronic_permittivity": 9.27, "refractive_index_at_589_nm": 3.88, "refractive_index_at_589_nm_by_polarisation": {"along b": 3.8, "at 18° from a": 3.82, "at 45° from c": 4.0}, "birefringence_at_long_wavelengths": 0.045, "birefringence_at_589_nm": 0.202, "abbe_number": null, "onset_of_direct_absorption_at_1_per_μm_eV": 2.08, "onset_above_band_gap_eV": 0.54, "onset_of_direct_absorption_at_10_per_μm_eV": 2.3, "direct_absorption_at_589_nm_per_μm": 1.2, "efficiency_of_an_ideal_solar_cell_0.5_μm_thick_by_direct_absorption_percent": 18.2}, "structure": {"cell": {"a": 14.279, "b": 3.897, "c": 6.72, "beta": 117.37}, "sites": [["Cu", "4i", 0.061, 0, 0.3972], ["Sc", "4i", 0.2572, 0, 0.2658], ["Se", "4i", 0.1302, 0, 0.8047], ["Se", "4i", 0.3734, 0, 0.7131]], "relaxed_in": "r²SCAN", "starting_structure": "a calculated one from the Materials Project"}, "ground_state": {"method": "r²SCAN", "program": "dft", "energy_above_hull_meV_per_atom": 0, "magnetic_order": "none"}, "notes_on_the_results": {"notes": ["Every transition is moved up by 0.65 eV, which makes the least direct gap 1.61 eV, as in HSE06. The band gap in HSE06 is 1.54 eV, and without phonons nothing is absorbed between the two.", "The transition across r²SCAN's least direct gap, at Γ, is forbidden or nearly so: its Kane energy 2|p|²/m is under 0.01 eV. The first transition at that point whose mean Kane energy is 1 eV or more lies 0.51 eV higher.", "Direct absorption that is under 1 per μm, but can still matter in a thick piece, begins at the least direct gap of 1.61 eV.", "Some polarisation reaches 1 per μm at 1.92 eV, and at 2.12 eV all of them do, a spread of 0.20 eV. The first polarisation lies perpendicular to the bc plane and the last at 8° from c, 82° apart.", "Up to 9 eV, the mean ε₂, smoothed, has peaks of 12 at 2.7 eV, 11 at 4.0 eV and 6.9 at 7.2 eV.", "Light of 589 nm lies above the direct gap, so the index there is the real part of a complex one, which we haven't tested and which can change fast with the wavelength. The mean index rises by 0.6081 from 656 to 486 nm, for an Abbe number of 4.7, which doesn't count, since the crystal absorbs at or near those wavelengths.", "Sunlight (AM1.5G) offers 27.7 mA/cm² above the band gap of 1.54 eV, of which a film 500 nm thick on a mirror, with no reflection at its front, absorbs 16.1 by direct transitions. With only the radiative loss of a perfect absorber with that gap, a film's efficiency would be 18.2%.", "Spin–orbit coupling, which is left out, narrows the band gap by 0.06 eV, and may move the onsets by as much."]}, "run_times": {"this_property": ["HSE06 single point with band energies (8 atoms, 108 k-points, bands at 3 k-points): 33 s on 16 vCPUs (AMD EPYC).", "r²SCAN single point with independent-particle optics, 2 runs (8 atoms, 192 k-points): 27 s (1 k-point for the optics, 22 empty bands) and 15 min (43 empty bands) on 4 vCPUs (AMD EPYC).", "Together these used 72 vCPU-minutes."]}}